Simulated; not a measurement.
{"formula": "YCo5P3", "space_group": "Cmcm", "property": "electric field gradients and quadrupole couplings", "method": {"name": "r²SCAN", "program": "dft", "known_error": "In our tests on 74 crystals, none a known magnet or with a U, 83 quadrupole couplings lay typically 10% from the measured ones, but small ones can be far off, and in four salts with nearly degenerate d orbitals Fe's Mössbauer splittings were mostly 1.6 to 3 times too large."}, "notes": ["The gradients are for atoms at rest. Vzz is the tensor's principal value of largest size. A coupling is the size of eQVzz/h, for the isotope's tabulated quadrupole moment Q (Stone, IAEA, INDC(NDS)-0833, 2021). A site's number counts its element's sites in the structure's order.", "The gradients are those of the magnetic state, whose order, uneven filling of the orbitals or slight distortion can give a site a gradient or an asymmetry that the structure's symmetry forbids. Where it makes a site's atoms differ, the largest is given. An NQR line leaves out the hyperfine field of that order, which would split it.", "The remaining notes are on the crystal's structure and ground state.", "r²SCAN puts the magnetic metals Cr, Fe and Co too low in energy beside many of their compounds, so one that has been made can seem unstable, most of all where that element is among its competing phases.", "r²SCAN can give a metal moments that are too large, or that the real one lacks, and can choose the wrong order."], "caution": "Some of these results are doubtful; see the notes after them.", "values": {"sites": {"Y": {"Vzz_1e21_V_per_m2": -0.92, "asymmetry": 0.9}, "Co1": {"Vzz_1e21_V_per_m2": -2.31, "asymmetry": 0.54, "Vzz_axis": "at 78° to its shortest bond (to P)", "isotope": "59Co", "quadrupole_coupling_size_MHz": 23.4, "highest_NQR_line_MHz": 4.87}, "Co2": {"Vzz_1e21_V_per_m2": -2.04, "asymmetry": 0.87, "Vzz_axis": "at 17° to its shortest bond (to P)", "isotope": "59Co", "quadrupole_coupling_size_MHz": 20.7, "highest_NQR_line_MHz": 4.07}, "Co3": {"Vzz_1e21_V_per_m2": -2.64, "asymmetry": 0.29, "Vzz_axis": "towards a neighbouring Co", "isotope": "59Co", "quadrupole_coupling_size_MHz": 26.8, "highest_NQR_line_MHz": 5.7}, "P1": {"Vzz_1e21_V_per_m2": 2.84, "asymmetry": 0.24}, "P2": {"Vzz_1e21_V_per_m2": -2.08, "asymmetry": 0.19}}}, "structure": {"cell": {"a": 3.559, "b": 11.356, "c": 11.197}, "sites": [["Y", "4c", 0, 0.1606, 0.25], ["Co", "4a", 0, 0, 0], ["Co", "8f", 0, 0.1985, 0.5698], ["Co", "8f", 0, 0.4504, 0.1478], ["P", "4c", 0, 0.8795, 0.25], ["P", "8f", 0, 0.3821, 0.5391]], "relaxed_in": "r²SCAN", "starting_structure": "a calculated one from the Alexandria database"}, "ground_state": {"method": "r²SCAN", "program": "dft", "energy_above_hull_meV_per_atom": 70, "magnetic_order": "ferromagnetic"}, "notes_on_the_results": {"notes": ["By Löwdin's projections, Co1's d orbitals hold 7.99 electrons, and dxy + dx²−y² − (dxz + dyz)/2 − dz² is −0.09, with z along the axis of Vzz; Co2's d orbitals hold 8.01 electrons, and dxy + dx²−y² − (dxz + dyz)/2 − dz² is +0.08, with z along the axis of Vzz; Co3's d orbitals hold 7.95 electrons, and dxy + dx²−y² − (dxz + dyz)/2 − dz² is +0.09, with z along the axis of Vzz. These counts move charge from anions to cations, so they compare only between sites with like neighbours, and to about 0.03 electron. A positive imbalance makes Vzz more positive, but uneven p orbitals, which aren't counted, often outweigh it.", "At Y, P1 and P2, a coarser mesh of k-points may change the gradient by up to a quarter, or by 0.04 × 10²¹ V/m² where it is small.", "Where the asymmetry is near 1, Vzz's sign and axis say little.", "The remaining notes are on the crystal's structure and ground state.", "The crystal lies 70 meV per atom above another structure of this formula, one from the Materials Project in space group Pnma."]}, "run_times": {"this_property": ["r²SCAN single point with electric field gradients, 2 runs (18 atoms, spin-polarised): 2.4 min (450 k-points) and 5.1 min (900 k-points) on 16 vCPUs (Intel Xeon).", "r²SCAN single point (18 atoms, 450 k-points, spin-polarised): 3.8 min on 16 vCPUs (Intel Xeon).", "Together these used 3.0 vCPU-hours."]}}